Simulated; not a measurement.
{"formula": "BiMgTeO6", "space_group": "P-31c", "property": "Bader charges", "method": {"name": "r²SCAN, with Bader's analysis of the density", "program": "our DFT code", "known_error": "In our tests on over 100 crystals, our DFT code's and VASP's mean charges of an element differed by 0.01 e in the median, and by about 0.3 e at most, in perchlorates, where our DFT code's match a calculation with all the electrons."}, "notes": ["A Bader charge is not an oxidation state: in a salt it's usually smaller, and in an alloy it also counts how the atoms share the space.", "Our own script averages the atoms' charges, and gives any maximum of the density on a bond between two like atoms of a non-metal or metalloid to those atoms.", "Electrons between the atoms, as in an electride, count as an atom's unless the density has a maximum there.", "The values leave out spin–orbit coupling.", "The remaining notes are on the crystal's structure and ground state.", "By the formula's charges, its Bi or Te has a partly filled s shell, so in the real crystal those ions may split into two valences and open a gap. In our tests BaBiO₃, SrBiO₃ and BiO₂ were metals with one Bi site, but had gaps in lower forms with two."], "values": {"mean_charges_e": {"Bi": 2.32, "Mg": 1.76, "Te": 3.43, "O": -1.25}, "mean_basin_volumes_Å3": {"Bi": 15.6, "Mg": 4.5, "Te": 8.5, "O": 13.7}}, "structure": {"cell": {"a": 5.231, "c": 9.376}, "sites": [["Bi", "2b", 0, 0, 0], ["Mg", "2c", "1/3", "2/3", 0.25], ["Te", "2d", "2/3", "1/3", 0.25], ["O", "12i", 0.0186, 0.3667, 0.6368]], "relaxed_in": "r²SCAN", "starting_structure": "a calculated one from the Alexandria database"}, "ground_state": {"method": "r²SCAN", "program": "our DFT code", "energy_above_hull_meV_per_atom": 57, "magnetic_order": "none"}, "run_times": {"this_property": ["Our DFT code, r²SCAN single point with Bader charges (18 atoms, 600 k-points): 11 s on 16 vCPUs (AMD EPYC)."]}}